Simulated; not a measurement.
{"formula": "NiRh2O6", "space_group": "P-31m", "property": "magnetic ordering temperature, exchange couplings and magnons", "method": {"name": "r²SCAN linear response, with a classical Monte Carlo", "program": "The DFT code and UppASD 6.0.2"}, "notes": ["The spins are turned slightly, with all the electrons free to relax, and the energy is mapped on E = −Σ J e·e over pairs of unit vectors, so a positive J favours parallel spins.", "In a ferrimagnet the Curie–Weiss temperature describes only the susceptibility far above the transition, and says little about the transition itself.", "The response leaves out the U with which the crystal was relaxed.", "The Curie–Weiss temperature is much rougher than an ordering temperature, and can have the wrong sign where couplings compete.", "A coupling's neighbours are the number of such pairs that an atom of its first site has, on average.", "The remaining notes are on the crystal's structure and ground state.", "r²SCAN+U can choose the wrong magnetic order, or give one to a crystal that really has none."], "caution": "Some of these results are doubtful; see the notes after them.", "structure": {"cell": {"a": 5.029, "c": 4.248}, "sites": [["Ni", "1a", 0, 0, 0], ["Rh", "2d", "1/3", "2/3", 0.5], ["O", "6k", 0.3483, 0, 0.2521]], "relaxed_in": "r²SCAN+U (U = 2.4 eV on Ni)", "starting_structure": "a calculated one from the Open Quantum Materials Database"}, "values": {"curie_temperature_K": 370, "mean_field_temperature_K": 640, "curie_weiss_temperature_K": 447, "model_keeps_the_order": true, "magnon_bandwidth_meV": 389, "spin_wave_stiffness_meV_Å2": 692, "exchange_stiffness_pJ_per_m": 6.0, "mean_spins_with_what_they_induce_μB": {"Ni": 1.55, "Rh": 1.78}, "chief_couplings": [{"pair": "Rh–Rh", "distance_Å": 2.9, "neighbours": 3, "spins": "parallel", "J_meV": 51.7}, {"pair": "Rh–Rh", "distance_Å": 4.25, "neighbours": 2, "spins": "parallel", "J_meV": 11.6}, {"pair": "Rh–Rh", "distance_Å": 5.03, "neighbours": 6, "spins": "parallel", "J_meV": -1.6}, {"pair": "Rh–Rh", "distance_Å": 5.15, "neighbours": 6, "spins": "parallel", "J_meV": 2.3}, {"pair": "Ni–Rh", "distance_Å": 3.6, "neighbours": 12, "spins": "opposed", "J_meV": -2.2}, {"pair": "Ni–Ni", "distance_Å": 6.58, "neighbours": 6, "spins": "parallel", "J_meV": 6.0}, {"pair": "Ni–Ni", "distance_Å": 6.58, "neighbours": 6, "spins": "parallel", "J_meV": 0.8}]}, "ground_state": {"method": "r²SCAN+U", "program": "dft", "energy_above_hull_meV_per_atom": 115, "magnetic_order": "ferrimagnetic"}, "notes_on_the_results": {"notes": ["An oxide or a halide without a gap is often a false metal, whose couplings can be far from the real crystal's.", "In this calculation it is a metal. The moment on O (0.29 μB) counts as induced, and not as a spin. Induced moments are by Hirshfeld's partitioning.", "All of one atom's couplings add up to: Ni +68.4, Rh +175 meV. In such a sum each counts as positive where it favours this order. The model fades them out between 12 and 24 Å, and each sum is of the faded ones, though the chief couplings are given whole. In the model, parallel spins lie 16 meV per spin above this order, with the structure held.", "In the model this order is stable against every small turn, so no spiral, canting or other order lies lower.", "The magnons are from linear spin-wave theory without anisotropy. The higher magnons would be broadened by the electrons' spin flips.", "The response is on a k-mesh of 1,200 points, with a smearing of 0.1 eV.", "A metal's distant couplings converge slowly. In our test on 142 metals of up to 16 atoms, by the force theorem, a k-mesh 1.5 times as fine, with the couplings faded out by 36 Å, changed the mean-field temperature by a median 1%. It changed those stiffnesses and magnon speeds that we would give as values by a median 3%, and one in ten by over 14%, and it reversed the order's stability against small turns in 9 of the metals.", "The remaining notes are on the crystal's structure and ground state.", "The Ni and Rh ions lie on a symmetry axis and, by a rough count from the net moment, may have their d level partly filled, and no run started from a Jahn–Teller distortion that alternates from ion to ion. So r²SCAN+U could have missed a gap that needs such a distortion, or an order of the orbitals or charges.", "The crystal comes out as a metal with its U, which suits insulators: a U favours moments, and an order of charges or orbitals that would open a gap can be missed.", "The ground state leaves out spin–orbit coupling, which is strong on Rh, and can change or remove the moments, and with them the order and any gap."]}, "run_times": {"this_property": ["r²SCAN single point (9 atoms, 162 k-points, spin-polarised, light settings): 14 s on 4 vCPUs (Intel Xeon).", "r²SCAN single point with exchange couplings (9 atoms, 1,200 k-points, spin-polarised): 4.2 min on 8 vCPUs (Intel Xeon).", "UppASD, classical Heisenberg Monte Carlo temperature scan with the model's ground state and spin waves (3 spins and 2,799 couplings per cell, supercells of some thousands of spins): 7.7 min on 2 vCPUs (AMD EPYC).", "Together these used 50 vCPU-minutes."]}}